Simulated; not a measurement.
{"subject": "A step of wet etching: the Si–O bond of Si(OH)₃–OB(OH)₂, attacked in water by HF₂⁻ with NH₄⁺, with 3 further water molecules", "context": "The cluster is a free molecule that stands for one site of borosilicate glass, with no lattice to hold it. The etchant is met in buffered HF. Clusters and etchants are crossed systematically, so this needn't be a workable etch, and one step's rate isn't a film's etch rate.", "cluster_smiles": "OB(O)[O:2][Si:1](O)(O)O", "etchant_smiles": "[F-:3].F.[NH4+]", "numbered_atoms": "1 is the centre, 2 leaves it, and 3 or an atom like it attacks. Protons on N, O, S and halogens are free to move, so the names are of the starting forms.", "total_charge": 0, "method": {"search": "A learned potential (OrbMol-v2), with a correction for the solvent that we fitted to DFT, searched at random for the complexes, intermediates and saddles, with protons passing directly or by way of the other molecules. It kept only paths on which the named etchant breaks the named bond, though a water may bind the centre too, and which leave the cluster's other bonds whole. So an attack by another of the molecules, on another bond or on a capping group may be faster. Most of that search ran on a quicker network that we taught to copy the potential, which then refined the lowest. All structures are closed shells, so no path by way of radicals, or of the solid's own electrons and holes, was searched.", "structures_and_vibrations": "B3LYP-D4 in PySCF, in a C-PCM continuum of water with SMD's radii (but at least 2 Å for metals), then converged the lowest candidates, followed each saddle downhill to both its ends by relaxations in short steps, and gave the vibrations, by differences of its forces. Its basis is def2-SVP on H to F, and def2-TZVP on heavier atoms without the main groups' f functions, with diffuse functions on N, chalcogens and halogens. Every structure, vibration and energy here is from DFT or beyond. ", "energies": "Final energies are single points by PySCF, in the def2-TZVPD basis with density fitting, in SMD's continuum of water at 25 °C, with SMD18's radii for Br and I and at least 2 Å for each metal. Elements past Kr have def2's scalar-relativistic core potentials, and there is no other relativity, no spin–orbit coupling and no counterpoise correction. The second continuum is C-PCM, with 1.2 times the van der Waals radii (1.32 Å for H, and at least 2.4 Å for metals) and no surface tensions. The values in a vacuum are on the same structures. There most ions with two or more negative charges don't bind their last electrons, which only the basis holds in. CCSD(T) is a composite estimate of its basis limit in a vacuum, with ωB97M-V's solvation energy added: Hartree–Fock in quadruple zeta, MP2's correlation extrapolated from triple and quadruple zeta (both by PySCF), and Psi4's DLPNO-CCSD(T) less its local MP2 in triple zeta, with its normal cut-offs, but for a tight one on pairs and looser ones on triples. The bases are jun-cc-pV(n+d)Z for H, B to F and Al to Cl, cc-pwCVnZ for the d block, and aug-cc-pwCVnZ less its highest diffuse shell for the heavier p block, with core potentials from Cu on. The d block's outer cores and the heavier p block's d shells are correlated, and other cores are frozen. On 14 small reactions of ours, the local approximation was 0.014 eV (0.6% of their mean size) from canonical CCSD(T) on average, and at most 0.04 eV (3%), and bound every complex a little too weakly.", "charges_and_bond_orders": "Charges, Wiberg's bond orders (both in intrinsic atomic orbitals) and frontier levels are ωB97M-V's in SMD. Atoms are numbered by their lines in that point's own structure, and angles are in degrees.", "free_energies": "A free energy adds to each method's energy the zero-point and thermal terms of a rigid rotor and harmonic oscillator, with Grimme's free-rotor entropy for soft modes, at 1 mol/L. Each state is the lowest arrangement that was found for it, with no symmetry number or entropy of conformers, so values are for one bond. Changes of conformer and of hydrogen bonds, the moves of protons away from an intermediate's centre or within the reactants' and products' complexes, and a metal's uptake of water are all taken to be fast.", "barriers_and_rates": "The barrier is the largest rise in free energy along the path, from the separate reactants, their complex, or any intermediate that is reached before that rise's top. B3LYP-D4, with estimated thermal terms, judges which minima off the path are so reached. But where such a minimum seemed deep enough to raise the barrier, and its way in lay within about 30 kJ/mol of that top, ωB97M-V at 25 °C settles it for all methods. Every method's barrier is along the path that is lowest by ωB97M-V, which needn't be its own lowest. Rates are Eyring's, with no tunnelling or recrossing. The continuum is that of pure water at 25 °C at every temperature, which is a rough stand-in for a hot or concentrated bath, and its own entropy is counted in the energy. Bringing molecules together costs a gas's entropy here, so a barrier from the separate reactants probably grows too fast with temperature, by roughly 15 kJ/mol in 100 K, and these rates give no reliable activation energy."}, "known_errors": "These calculations missed their check against measurements, in every method. On 31 measured rates of molecules in water, ωB97M-V's barriers are 13 kJ/mol (17%) off on average, which is over a hundredfold in rate. It orders 49 of 53 clearly different pairs of molecules' rates rightly, but its differences are about as far off as the measured ones are large. Against 19 etch rates of Si, Ge and their compounds, each taken as one site's barrier, it's 27 kJ/mol (30%) off, and orders only 16 of 21 clear pairs rightly, so it doesn't predict selectivities. Its 22 activation energies are 30 kJ/mol (51%) too low on average. No molecule tested an oxidation, fluoride's attack on Si, or any bond of Si or Ge but Si–O, and nothing tested HfO₂, ZrO₂, a low-k film or any III–V compound but AlN. For Si–O bonds, ωB97M-V's barriers are 13 kJ/mol (19%) too high on average for four methylsiloxanes with H₃O⁺ and OH⁻, but 30 (30%) too low against six etch rates of silica. In our own tests, three new searches in place of the one, with an earlier and less thorough way of following them up, moved 102 barriers by 4 kJ/mol (6%) on average, 13 of them by over 10, and by at most 26. Converging and vibrating the structures again in a triple-zeta basis on every atom moved 21 smaller cases' barriers by 1.2 kJ/mol (1.4%) on average, and by at most 4. The forces leave out the grid's response. Adding it, on a finer grid, moved 34 structures' free energies by 0.3 kJ/mol on average (0.4% of a typical barrier), and by at most 3.", "separate_reactants": {"about": "The zero of every level is the cluster alone at 1 mol/L, and the etchant together with its waters at 1 mol/L, each in the continuum. That leaves out the coming together of HF₂⁻ and NH₄⁺ from a dilute bath, whose free energy is +11 kJ/mol by ωB97M-V at 1 mol/L, from three waters round each.", "cluster": {"centre": "Si5", "centre's_charge": 1.98, "centre's_neighbours": [{"atoms": "Si5–O4", "group": "O(B), which leaves", "length_ang": 1.634, "bond_order": 0.67, "charge": -0.89, "hydrogen_bonds_accepted": 0}, {"atoms": "Si5–O6", "group": "OH", "length_ang": 1.635, "bond_order": 0.75, "charge": -0.91, "hydrogen_bonds_accepted": 0, "angle_from_the_leaving_atom": 105}, {"atoms": "Si5–O7", "group": "OH", "length_ang": 1.631, "bond_order": 0.76, "charge": -0.91, "hydrogen_bonds_accepted": 0, "angle_from_the_leaving_atom": 113}, {"atoms": "Si5–O8", "group": "OH", "length_ang": 1.629, "bond_order": 0.76, "charge": -0.91, "hydrogen_bonds_accepted": 0, "angle_from_the_leaving_atom": 109}], "highest_filled_eV": -11.565, "lowest_empty_eV": 0.49}, "etchant_with_its_waters": {"molecules": "HF₂⁻ + NH₄⁺ + 3 H₂O", "highest_filled_eV": -11.541}}, "mechanism": "associative: the centre takes a new group, and the bond breaks afterwards", "lowest_path_found": [{"point": "the reactants' complex", "molecules": "BSiH₅O₆ + HF₂⁻ + NH₄⁺ + 3 H₂O", "free_energy_at_25_C_kJ_per_mol": {"ωB97M-V": 8.4, "PBE0-D3(BJ)": 1.7, "r²SCAN-D4": -2.5, "LC-ωPBE-D3(BJ)": 8.8, "ωB97M-V in C-PCM": 8.5}, "energy_without_thermal_terms_by_ωB97M-V_kJ_per_mol": -56.2, "centre": "Si5", "centre's_charge": 1.95, "centre's_neighbours": [{"atoms": "Si5–O4", "group": "O(B), which leaves", "length_ang": 1.622, "bond_order": 0.69, "charge": -0.89, "hydrogen_bonds_accepted": 0}, {"atoms": "Si5–O6", "group": "OH", "length_ang": 1.621, "bond_order": 0.79, "charge": -0.94, "hydrogen_bonds_accepted": 0, "angle_from_the_leaving_atom": 111}, {"atoms": "Si5–O7", "group": "OH", "length_ang": 1.646, "bond_order": 0.72, "charge": -0.89, "hydrogen_bonds_accepted": 1, "angle_from_the_leaving_atom": 112}, {"atoms": "Si5–O8", "group": "OH", "length_ang": 1.633, "bond_order": 0.76, "charge": -0.92, "hydrogen_bonds_accepted": 1, "angle_from_the_leaving_atom": 107}]}, {"point": "saddle 1", "what": "Between the two ends of its descents, Si5–F9 forms.", "unstable_mode_per_cm": "163i", "that_mode_mostly_changes": ["Si5–F9"], "free_energy_at_25_C_kJ_per_mol": {"ωB97M-V": 37.6, "PBE0-D3(BJ)": 40.3, "r²SCAN-D4": 35.4, "LC-ωPBE-D3(BJ)": 43.6, "ωB97M-V in C-PCM": 32.5}, "energy_without_thermal_terms_by_ωB97M-V_kJ_per_mol": -33.1, "centre": "Si5", "centre's_charge": 1.92, "centre's_neighbours": [{"atoms": "Si5–O4", "group": "O(B), which leaves", "length_ang": 1.666, "bond_order": 0.62, "charge": -0.89, "hydrogen_bonds_accepted": 0}, {"atoms": "Si5–O6", "group": "OH", "length_ang": 1.657, "bond_order": 0.71, "charge": -0.88, "hydrogen_bonds_accepted": 1, "angle_from_the_leaving_atom": 97}, {"atoms": "Si5–O7", "group": "OH", "length_ang": 1.654, "bond_order": 0.72, "charge": -0.88, "hydrogen_bonds_accepted": 1, "angle_from_the_leaving_atom": 98}, {"atoms": "Si5–O8", "group": "OH", "length_ang": 1.651, "bond_order": 0.73, "charge": -0.89, "hydrogen_bonds_accepted": 1, "angle_from_the_leaving_atom": 99}, {"atoms": "Si5–F9", "group": "F", "length_ang": 2.192, "bond_order": 0.22, "charge": -0.63, "hydrogen_bonds_accepted": 1, "angle_from_the_leaving_atom": 177}]}, {"point": "intermediate 1", "what": "an adduct", "molecules": "BSiH₅O₆F⁻ + F⁻ + NH₄⁺ + H₃O⁺ + 2 H₂O", "free_energy_at_25_C_kJ_per_mol": {"ωB97M-V": 23.3, "PBE0-D3(BJ)": 25.4, "r²SCAN-D4": 13.6, "LC-ωPBE-D3(BJ)": 26.8, "ωB97M-V in C-PCM": 24.0}, "energy_without_thermal_terms_by_ωB97M-V_kJ_per_mol": -60.4, "centre": "Si5", "centre's_charge": 1.91, "centre's_neighbours": [{"atoms": "Si5–O4", "group": "O(B), which leaves", "length_ang": 1.716, "bond_order": 0.54, "charge": -0.89, "hydrogen_bonds_accepted": 0}, {"atoms": "Si5–O6", "group": "OH", "length_ang": 1.705, "bond_order": 0.64, "charge": -0.86, "hydrogen_bonds_accepted": 2, "angle_from_the_leaving_atom": 88}, {"atoms": "Si5–O7", "group": "OH", "length_ang": 1.688, "bond_order": 0.67, "charge": -0.88, "hydrogen_bonds_accepted": 1, "angle_from_the_leaving_atom": 91}, {"atoms": "Si5–O8", "group": "OH", "length_ang": 1.69, "bond_order": 0.67, "charge": -0.87, "hydrogen_bonds_accepted": 1, "angle_from_the_leaving_atom": 91}, {"atoms": "Si5–F9", "group": "F", "length_ang": 1.737, "bond_order": 0.49, "charge": -0.66, "hydrogen_bonds_accepted": 0, "angle_from_the_leaving_atom": 177}]}, {"point": "saddle 2", "what": "Between the two ends of its descents, H20 moves from O12 to O4 and H25 moves from F10 to O12.", "unstable_mode_per_cm": "625i", "that_mode_mostly_changes": ["O12–H20", "O4–H20"], "free_energy_at_25_C_kJ_per_mol": {"ωB97M-V": 37.7, "PBE0-D3(BJ)": 33.5, "r²SCAN-D4": 24.2, "LC-ωPBE-D3(BJ)": 37.8, "ωB97M-V in C-PCM": 39.9}, "energy_without_thermal_terms_by_ωB97M-V_kJ_per_mol": -35.1, "centre": "Si5", "centre's_charge": 1.93, "centre's_neighbours": [{"atoms": "Si5–O4", "group": "OH(B), which leaves", "length_ang": 1.859, "bond_order": 0.41, "charge": -0.77, "hydrogen_bonds_accepted": 0}, {"atoms": "Si5–O6", "group": "OH", "length_ang": 1.675, "bond_order": 0.69, "charge": -0.89, "hydrogen_bonds_accepted": 1, "angle_from_the_leaving_atom": 87}, {"atoms": "Si5–O7", "group": "OH", "length_ang": 1.663, "bond_order": 0.72, "charge": -0.92, "hydrogen_bonds_accepted": 0, "angle_from_the_leaving_atom": 87}, {"atoms": "Si5–O8", "group": "OH", "length_ang": 1.672, "bond_order": 0.68, "charge": -0.88, "hydrogen_bonds_accepted": 1, "angle_from_the_leaving_atom": 89}, {"atoms": "Si5–F9", "group": "F", "length_ang": 1.714, "bond_order": 0.51, "charge": -0.65, "hydrogen_bonds_accepted": 0, "angle_from_the_leaving_atom": 179}], "other_changing_bonds": [{"atoms": "O4–H20", "length_ang": 1.197, "bond_order": 0.41}, {"atoms": "F10–H25", "length_ang": 1.428, "bond_order": 0.2}, {"atoms": "O12–H20", "length_ang": 1.222, "bond_order": 0.41}, {"atoms": "O12–H25", "length_ang": 1.034, "bond_order": 0.64}]}, {"point": "intermediate 2", "what": "an adduct", "molecules": "BSiH₆O₆F + F⁻ + NH₄⁺ + 3 H₂O", "free_energy_at_25_C_kJ_per_mol": {"ωB97M-V": 27.2, "PBE0-D3(BJ)": 30.0, "r²SCAN-D4": 20.8, "LC-ωPBE-D3(BJ)": 32.8, "ωB97M-V in C-PCM": 31.1}, "energy_without_thermal_terms_by_ωB97M-V_kJ_per_mol": -54.1, "centre": "Si5", "centre's_charge": 1.94, "centre's_neighbours": [{"atoms": "Si5–O4", "group": "OH(B), which leaves", "length_ang": 1.983, "bond_order": 0.32, "charge": -0.73, "hydrogen_bonds_accepted": 0}, {"atoms": "Si5–O6", "group": "OH", "length_ang": 1.666, "bond_order": 0.69, "charge": -0.88, "hydrogen_bonds_accepted": 1, "angle_from_the_leaving_atom": 85}, {"atoms": "Si5–O7", "group": "OH", "length_ang": 1.664, "bond_order": 0.7, "charge": -0.89, "hydrogen_bonds_accepted": 1, "angle_from_the_leaving_atom": 84}, {"atoms": "Si5–O8", "group": "OH", "length_ang": 1.653, "bond_order": 0.73, "charge": -0.9, "hydrogen_bonds_accepted": 1, "angle_from_the_leaving_atom": 88}, {"atoms": "Si5–F9", "group": "F", "length_ang": 1.677, "bond_order": 0.54, "charge": -0.63, "hydrogen_bonds_accepted": 0, "angle_from_the_leaving_atom": 179}]}, {"point": "saddle 3", "what": "Between the two ends of its descents, Si5–O4 breaks.", "unstable_mode_per_cm": "116i", "that_mode_mostly_changes": ["O4–Si5"], "free_energy_at_25_C_kJ_per_mol": {"ωB97M-V": 30.4, "PBE0-D3(BJ)": 34.5, "r²SCAN-D4": 25.0, "LC-ωPBE-D3(BJ)": 39.1, "ωB97M-V in C-PCM": 32.8}, "energy_without_thermal_terms_by_ωB97M-V_kJ_per_mol": -54.4, "centre": "Si5", "centre's_charge": 1.96, "centre's_neighbours": [{"atoms": "Si5–O4", "group": "OH(B), which leaves", "length_ang": 2.235, "bond_order": 0.21, "charge": -0.73, "hydrogen_bonds_accepted": 0}, {"atoms": "Si5–O6", "group": "OH", "length_ang": 1.661, "bond_order": 0.69, "charge": -0.87, "hydrogen_bonds_accepted": 2, "angle_from_the_leaving_atom": 82}, {"atoms": "Si5–O7", "group": "OH", "length_ang": 1.651, "bond_order": 0.72, "charge": -0.88, "hydrogen_bonds_accepted": 1, "angle_from_the_leaving_atom": 80}, {"atoms": "Si5–O8", "group": "OH", "length_ang": 1.629, "bond_order": 0.79, "charge": -0.92, "hydrogen_bonds_accepted": 0, "angle_from_the_leaving_atom": 84}, {"atoms": "Si5–F9", "group": "F", "length_ang": 1.649, "bond_order": 0.57, "charge": -0.62, "hydrogen_bonds_accepted": 0, "angle_from_the_leaving_atom": 178}]}, {"point": "the products' complex", "molecules": "SiH₃O₃F + BH₃O₃ + F⁻ + NH₄⁺ + 3 H₂O", "free_energy_at_25_C_kJ_per_mol": {"ωB97M-V": 3.7, "PBE0-D3(BJ)": -1.5, "r²SCAN-D4": -7.6, "LC-ωPBE-D3(BJ)": 10.4, "ωB97M-V in C-PCM": 4.8}, "energy_without_thermal_terms_by_ωB97M-V_kJ_per_mol": -78.1, "centre": "Si5", "centre's_charge": 1.99, "centre's_neighbours": [{"atoms": "Si5–O4", "group": "OH(B), which leaves", "length_ang": 3.385, "bond_order": 0, "charge": -0.74, "hydrogen_bonds_accepted": 1}, {"atoms": "Si5–O6", "group": "OH", "length_ang": 1.627, "bond_order": 0.76, "charge": -0.92, "hydrogen_bonds_accepted": 1}, {"atoms": "Si5–O7", "group": "OH", "length_ang": 1.629, "bond_order": 0.77, "charge": -0.93, "hydrogen_bonds_accepted": 0}, {"atoms": "Si5–O8", "group": "OH", "length_ang": 1.618, "bond_order": 0.79, "charge": -0.94, "hydrogen_bonds_accepted": 1}, {"atoms": "Si5–F9", "group": "F", "length_ang": 1.61, "bond_order": 0.62, "charge": -0.59, "hydrogen_bonds_accepted": 0}]}], "barrier": {"at_25_C_kJ_per_mol": {"ωB97M-V": 37.7, "PBE0-D3(BJ)": 40.3, "r²SCAN-D4": 37.9, "LC-ωPBE-D3(BJ)": 43.6, "ωB97M-V in C-PCM": 39.9}, "range_over_the_methods_kJ_per_mol": 5.9, "that_range_as_percent_of_ωB97M-V's_barrier": 16, "by_ωB97M-V_it_runs": "from the separate reactants to saddle 2", "its_parts_by_ωB97M-V_kJ_per_mol": {"energy_in_a_vacuum": -69.3, "the_continuum": 34.2, "zero_point_energy": 12.3, "thermal_enthalpy": -5.8, "minus_T_times_entropy": 66.4}, "the_same_rise_by_the_structures'_B3LYP-D4_kJ_per_mol": 38.8}, "rates": [{"celsius": 25, "barrier_by_ωB97M-V_kJ_per_mol": 37.7, "log10_of_the_rate_per_second_with_1_mol_per_L_of_etchant_with_its_parts_together": {"ωB97M-V": 6.2, "PBE0-D3(BJ)": 5.7, "r²SCAN-D4": 6.2, "LC-ωPBE-D3(BJ)": 5.2, "ωB97M-V in C-PCM": 5.8}}, {"celsius": 80, "barrier_by_ωB97M-V_kJ_per_mol": 49.9, "log10_of_the_rate_per_second_with_1_mol_per_L_of_etchant_with_its_parts_together": {"ωB97M-V": 5.5, "PBE0-D3(BJ)": 5.3, "r²SCAN-D4": 6.0, "LC-ωPBE-D3(BJ)": 4.8, "ωB97M-V in C-PCM": 5.2}}], "net_reaction": {"about": "That bond's reaction with the neutral reagent, between separate molecules in the continuum with no explicit water, each at 1 mol/L but for water, which is pure. Against eight measured equilibria, ωB97M-V's net reactions are 28 kJ/mol (109%) too favourable for the four in which HF replaces a borate's OH, and 6 (47%) off on average for the rest. Against the NBS tables (Wagman et al., J. Phys. Chem. Ref. Data 11, Suppl. 2, 1982), ωB97M-V in SMD hydrates a lone HF 14 kJ/mol (43%) too weakly, and a water 4 kJ/mol (16%) too strongly, which by itself makes the side with HF too high.", "smiles": "F + OB(O)O[Si](O)(O)O >> OB(O)O + O[Si](O)(O)F", "free_energy_at_25_C_kJ_per_mol": {"ωB97M-V": -44.6, "PBE0-D3(BJ)": -44.4, "r²SCAN-D4": -47.5, "LC-ωPBE-D3(BJ)": -43.7, "CCSD(T)": -44.7, "ωB97M-V in C-PCM": -41.3}, "energy_without_thermal_terms_by_ωB97M-V_kJ_per_mol": -35.8}, "other_saddles_or_held_points": {"about": "These are the structures' own B3LYP-D4 energies, with no thermal terms, above the reactants' complex. None is on the paths above.", "list": [{"between": ["intermediate 1", "an adduct"], "is_a_saddle": true, "energy_kJ_per_mol": 37.6, "changing_bonds_ang": ["O–H 1.21", "O–H 1.21"]}, {"between": ["the products' complex", "intermediate 1"], "is_a_saddle": true, "energy_kJ_per_mol": 43.2, "changing_bonds_ang": ["O–Si 1.92", "O–H 1.20", "F–H 1.14"]}, {"between": ["the reactants' complex", "an adduct"], "is_a_saddle": true, "energy_kJ_per_mol": 56.0, "changing_bonds_ang": ["Si–F 2.34", "O–H 1.45", "F–H 1.00"]}]}, "starts_in_the_search": 8922, "series": ["Si(OH)₃ bound to a glass's dopant through O, in which what changes is the group that leaves", "Si(OH)₃–OB(OH)₂ with each etchant"], "structures_ang": {"the separate cluster": ["O 2.422 1.452 0.560", "B 1.533 0.458 0.258", "O 1.956 -0.838 0.142", "O 0.203 0.745 0.060", "Si -1.135 -0.137 -0.262", "O -1.400 -1.011 1.094", "O -0.992 -1.056 -1.603", "O -2.360 0.864 -0.652", "H 2.009 2.328 0.617", "H 2.907 -0.954 0.293", "H -2.158 -1.614 1.121", "H -0.351 -1.783 -1.606", "H -2.633 1.546 -0.021"], "the reactants' complex": ["O -1.960 2.547 1.138", "B -1.367 1.330 1.306", "O -0.965 0.989 2.568", "O -1.185 0.440 0.269", "Si -0.649 0.163 -1.237", "O 0.640 1.084 -1.582", "O -1.763 0.589 -2.371", "O -0.314 -1.432 -1.344", "F 0.380 -1.359 2.600", "F 2.398 -0.880 1.639", "N 2.467 -1.917 -0.918", "O -2.807 3.024 -1.410", "O -0.846 -2.926 0.762", "O 2.251 1.556 0.481", "H -2.256 2.736 0.213", "H -0.509 0.118 2.599", "H 1.268 1.285 -0.831", "H -2.466 -0.041 -2.589", "H -0.579 -2.017 -0.571", "H 1.385 -1.127 2.133", "H 2.528 -1.572 0.066", "H 2.751 -2.901 -0.964", "H 3.084 -1.360 -1.519", "H 1.480 -1.816 -1.236", "H -2.348 3.769 -1.828", "H -2.515 2.232 -1.910", "H -0.459 -2.393 1.495", "H -1.790 -2.998 0.971", "H 2.320 0.706 0.973", "H 1.826 2.172 1.098"], "saddle 1": ["O 2.580 -0.063 -1.804", "B 1.680 0.934 -1.541", "O 1.762 2.068 -2.319", "O 0.753 0.788 -0.544", "Si -0.431 1.718 0.168", "O 0.032 1.445 1.736", "O -1.744 0.869 -0.371", "O -0.092 3.165 -0.551", "F -1.914 2.966 1.191", "F -4.069 2.176 0.827", "N -1.330 -1.921 0.140", "O 2.309 -2.111 -0.007", "O 0.717 -1.230 2.052", "O 0.420 -3.075 -1.769", "H 2.507 -0.813 -1.167", "H 1.128 2.741 -2.006", "H -0.545 1.863 2.394", "H -2.633 1.153 -0.099", "H -0.674 3.898 -0.302", "H 0.506 -2.545 -2.577", "H -2.151 -2.480 0.390", "H -0.805 -2.375 -0.641", "H 3.089 -2.589 0.312", "H -1.620 -0.963 -0.140", "H 0.832 -1.501 2.975", "H 1.817 -1.809 0.796", "H -0.692 -1.833 0.956", "H 0.541 -0.260 2.069", "H -3.155 2.589 1.039", "H 1.183 -2.803 -1.206"], "intermediate 1": ["O -1.127 2.155 1.749", "B -1.182 1.354 0.620", "O -2.109 1.721 -0.330", "O -0.388 0.280 0.420", "Si 0.780 -0.645 1.271", "O 1.209 -1.353 -0.219", "O -0.421 -1.403 2.185", "O 1.528 0.762 1.834", "F 1.998 -1.601 2.059", "F -1.650 0.174 -2.473", "N 1.057 0.816 -2.149", "O -1.062 -1.939 -1.563", "O 1.733 2.713 -0.134", "O -2.456 -2.341 0.607", "H -0.373 1.910 2.310", "H -2.034 1.148 -1.129", "H 1.911 -2.019 -0.162", "H -0.086 -2.067 2.805", "H 2.306 0.611 2.391", "H -0.168 -1.794 -1.138", "H 1.604 0.886 -3.012", "H 1.306 -0.044 -1.630", "H 1.263 1.625 -1.523", "H 0.042 0.759 -2.368", "H -1.361 -0.957 -2.000", "H -1.682 -2.123 -0.778", "H 2.643 3.040 -0.193", "H 1.736 2.074 0.618", "H -1.795 -1.989 1.257", "H -3.222 -1.751 0.674"], "saddle 2": ["O -2.045 1.108 -0.090", "B -1.074 0.869 0.828", "O -0.594 1.953 1.524", "O -0.554 -0.402 1.063", "Si 0.952 -1.040 1.947", "O 1.704 -1.072 0.450", "O 0.005 -2.320 2.428", "O 0.978 0.363 2.855", "F 2.345 -1.654 2.732", "F -2.755 -0.730 -1.789", "N 1.367 0.729 -1.724", "O -1.574 -2.184 -0.213", "O -0.805 -0.008 -3.377", "O 0.902 3.282 -0.482", "H -2.329 0.377 -0.700", "H 0.074 1.641 2.180", "H 2.613 -1.407 0.476", "H 0.486 -2.989 2.935", "H 1.725 0.449 3.465", "H -1.071 -1.293 0.454", "H 2.223 0.739 -2.285", "H 1.480 0.055 -0.936", "H 1.199 1.684 -1.339", "H 0.562 0.441 -2.329", "H -2.132 -1.675 -0.919", "H -2.193 -2.684 0.343", "H -1.568 -0.316 -2.816", "H -0.591 -0.759 -3.951", "H 0.328 3.877 -0.989", "H 0.343 2.966 0.260"], "intermediate 2": ["O -2.244 2.194 0.020", "B -1.057 2.152 0.669", "O -0.475 3.315 1.077", "O -0.400 0.941 0.942", "Si 1.535 0.617 1.230", "O 1.703 1.108 -0.353", "O 1.393 1.805 2.387", "O 1.159 -0.962 1.538", "F 3.172 0.364 1.487", "F -1.405 -1.294 0.797", "N -0.272 -2.001 -1.592", "O -0.046 0.707 -2.439", "O 2.286 -2.627 -0.426", "O -3.297 -0.184 -0.684", "H -2.633 1.321 -0.259", "H 0.308 3.126 1.635", "H 2.618 1.127 -0.673", "H 2.228 2.054 2.812", "H 0.231 -1.259 1.412", "H -0.934 0.070 0.826", "H 0.680 -2.340 -1.343", "H -0.808 -1.878 -0.706", "H -0.205 -1.064 -2.048", "H -0.739 -2.669 -2.211", "H -0.880 1.152 -2.226", "H 0.554 0.924 -1.687", "H 2.434 -3.535 -0.119", "H 2.000 -2.130 0.372", "H -4.193 -0.300 -0.333", "H -2.713 -0.733 -0.106"], "saddle 3": ["O -0.045 2.840 -1.422", "B -0.788 1.762 -1.023", "O -1.747 1.278 -1.858", "O -0.530 1.211 0.223", "Si 1.147 1.445 1.682", "O 1.822 0.270 0.721", "O 1.095 2.977 1.066", "O 0.038 0.943 2.764", "F 2.401 1.664 2.731", "F -1.845 -0.498 1.521", "N 0.140 -2.221 0.941", "O -2.744 -1.074 -0.977", "O -0.420 -2.353 -1.841", "O 1.533 -0.468 -1.966", "H 0.528 3.131 -0.681", "H -2.176 0.437 -1.543", "H 2.741 0.049 0.942", "H 1.785 3.578 1.387", "H -0.753 0.442 2.453", "H -1.163 0.517 0.574", "H 0.950 -1.584 0.940", "H -0.692 -1.678 1.280", "H -0.040 -2.520 -0.039", "H 0.325 -3.030 1.540", "H -2.000 -1.619 -1.319", "H -2.548 -0.965 -0.019", "H 0.275 -1.668 -2.019", "H -0.295 -3.051 -2.501", "H 1.401 0.321 -2.512", "H 1.604 -0.136 -1.044"], "the products' complex": ["O 0.833 2.708 -0.992", "B -0.072 2.042 -0.183", "O -1.278 1.675 -0.715", "O 0.344 1.790 1.094", "Si 1.818 -1.248 0.862", "O 1.753 -1.086 -0.755", "O 2.459 0.065 1.583", "O 0.381 -1.697 1.456", "F 2.847 -2.441 1.196", "F -0.948 0.120 2.556", "N -1.918 -2.128 -0.269", "O -0.565 -0.686 -2.290", "O -2.907 0.260 0.919", "O 2.972 1.021 -1.770", "H 0.465 2.919 -1.864", "H -1.907 1.216 -0.098", "H 2.292 -0.341 -1.160", "H 1.917 0.877 1.474", "H -0.171 -0.995 1.950", "H -0.257 1.228 1.666", "H -1.533 -1.735 -1.157", "H -2.424 -3.003 -0.437", "H -1.120 -2.276 0.374", "H -2.540 -1.412 0.154", "H 0.272 -0.844 -1.800", "H -0.870 0.178 -1.951", "H -3.723 0.640 1.278", "H -2.253 0.206 1.675", "H 2.330 1.703 -1.471", "H 3.804 1.244 -1.324"]}, "run_times": ["search by a learned potential (OrbMol-v2) plus a model of solvation (30 atoms): 713 s on 32 vCPUs (Intel Xeon).", "convergence of saddles, with the descents to their ends, by B3LYP-D4 in C-PCM water, in PySCF, 6 runs (30 atoms): 583 to 792 s each on 16 vCPUs (AMD EPYC, Intel Xeon).", "relaxation of the lowest candidates by B3LYP-D4 in C-PCM water, in PySCF, 6 runs (30 atoms): 71 to 851 s each on 16 vCPUs (AMD EPYC).", "vibrations by B3LYP-D4 in C-PCM water, in PySCF, 7 runs (30 atoms): 497 to 998 s each on 32 vCPUs (AMD EPYC, Intel Xeon).", "def2-TZVPD single points in PySCF, in four functionals in SMD water, and in ωB97M-V also in C-PCM and a vacuum, 9 runs (30 atoms): 632 to 1,264 s each on 8 vCPUs (AMD EPYC, Intel Xeon).", "search by a learned potential (OrbMol-v2) plus a model of solvation, 2 runs (13 to 17 atoms): 172 to 483 s each on 16 vCPUs (AMD EPYC).", "relaxation of the lowest candidates by B3LYP-D4 in C-PCM water, in PySCF, 5 runs (2 to 17 atoms): 12 to 233 s each on 4 vCPUs (AMD EPYC).", "vibrations by B3LYP-D4 in C-PCM water, in PySCF, 2 runs (13 to 17 atoms): 161 to 165 s each on 16 vCPUs (AMD EPYC).", "search by a learned potential (OrbMol-v2) plus a model of solvation, 3 runs (2 to 8 atoms): 11 to 184 s each on 4 vCPUs (AMD EPYC).", "vibrations by B3LYP-D4 in C-PCM water, in PySCF, 3 runs (2 to 8 atoms): 7 to 67 s each on 4 vCPUs (AMD EPYC).", "def2-TZVPD single points in PySCF, in four functionals in SMD water, and in ωB97M-V also in C-PCM and a vacuum, 5 runs (2 to 17 atoms): 11 to 234 s each on 4 vCPUs (AMD EPYC)."]}